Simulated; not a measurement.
{"formula": "LiBa4Sb3O12", "space_group": "Im-3m", "property": "Mössbauer parameters", "of": {"nucleus": "121Sb"}, "method": {"name": "r²SCAN", "program": "dft", "known_error": "In our tests its isomer shifts missed 16 measured ones by 0.5 mm/s on average, and its quadrupole couplings missed 83 measured ones of various elements, three of them Sb's, by 10% in the median."}, "notes": ["The parameters are for atoms at rest. Velocities are for the γ ray of 37.13 keV. The coupling is eQVzz, for the ground level's tabulated quadrupole moment Q of −543 mb (Stone, IAEA, INDC(NDS)-0833, 2021).", "The isomer shift is against InSb, from the density at the nucleus by a straight line that is fitted to the measured shifts of 16 sites. In our tests that line put InSb itself at +0.47 mm/s, and not at zero. How well it ranks similar crystals hasn't been tested.", "Spin–orbit coupling is left out, which can move the gradients at and beside Sb. In our tests it moved some heavy elements' by next to nothing, and Bi's in Bi₂Se₃ by over half.", "The remaining notes are on the crystal's structure and ground state.", "The gap in r²SCAN is typically 20 to 30% too narrow, by our tests."], "values": {"sites": {"Sb": {"isomer_shift_mm_per_s": 7.1, "quadrupole_coupling_mm_per_s": 13.31, "Vzz_1e21_V_per_m2": -30.4, "asymmetry": 0, "Vzz_axis": "along ⟨100⟩ (towards a neighbouring O)"}}}, "structure": {"cell": {"a": 8.239}, "sites": [["Li", "2a", 0, 0, 0], ["Ba", "8c", 0.25, 0.25, 0.25], ["Sb", "6b", 0, 0.5, 0.5], ["O", "12d", 0.25, 0, 0.5], ["O", "12e", 0.269, 0, 0]], "relaxed_in": "r²SCAN", "starting_structure": "a calculated one from the Materials Project"}, "ground_state": {"method": "r²SCAN", "program": "dft", "energy_above_hull_meV_per_atom": 0, "magnetic_order": "none"}, "notes_on_the_results": {"notes": ["By Löwdin's projections, Sb's valence shell holds 0.96 s and 1.78 p electrons, of which the p orbital along the axis of Vzz holds 0.60 electrons, and the two across it 0.59 each on average. These counts move charge from anions to cations, so they compare only between sites with like neighbours, and to about 0.03 electron. In our tests an imbalance of under 0.2 electron followed the gradient poorly. In a few test crystals an s electron was worth about −19 mm/s of shift, and a p electron +1."]}, "run_times": {"this_property": ["r²SCAN single point with electric field gradients (20 atoms, 6×6×6 k-mesh): 13 s on 4 vCPUs (AMD EPYC).", "r²SCAN single point (20 atoms, 6×6×6 k-mesh): 12 s on 4 vCPUs (AMD EPYC).", "Together these used 1.7 vCPU-minutes."]}}